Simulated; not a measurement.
{"title": "The binding of Mo–Cl pairs in Cu", "host": {"structure": "face-centred cubic", "space_group": "Fm-3m (225)", "sites_in_the_supercell": 108, "its_shortest_side_Å": 10.7}, "method": "Plane-wave PAW DFT in VASP 6.6.1, at 0 K and with no zero-point energy, in one periodic supercell of the ideal crystal. The learned potential PET-MAD proposed starts, and r²SCAN relaxed them. PBEsol and RPBE are single points on those structures, scaled to each one's own volume, and might themselves prefer others. All three share r²SCAN's corrections for a denser k-mesh and for elastic images. Relaxations were at a fixed lattice, at 420 eV on a 2×2×2 shifted mesh. The pairs' began shaken, and any symmetry that they nearly ended with was then made exact. The guests' values are from final single points at 500 eV, on a 4×4×4 shifted mesh, with Gaussian smearing of 0.2 eV extrapolated to none. The denser mesh is 6×6×6 shifted, with r²SCAN's density held, so VASP warns of its stress and forces, which aren't used. The potential relaxed 16 placings of the pair, and r²SCAN 4 of those: the nearest few, and the potential's lowest. So a lower form, or a bound one further apart, can have been missed. Sites are compared without the correction for images, with a replaced atom going to the bulk. Alone, Mo was relaxed with spin. No lone moment over 0.15 μB lasted, and the pairs ran without spin. A run with spin began with a few cycles of PBEsol+U, which aren't meant to converge, so that its moments started full. No value has a U.", "definitions": "A binding energy is the total energy of the two lone guests' cells, less that of the pair's cell and the perfect one, so it's positive where they attract. It's corrected for each cell's elastic energy with its periodic images, by point dipoles in an anisotropic continuum, from r²SCAN's stresses and stiffness in all three methods. Each guest is on the site that r²SCAN found lowest for it alone, of those listed as tried, and may shift in a pair. Only the lowest place of each sort is given, and another, such as a second kind of void, can lie within 0.03 eV. The host lacks only the atoms that the guests replace. No further vacancy, antisite or third guest takes part, and nothing precipitates, though any of those may lie far lower. Spins are collinear, with no spin–orbit coupling. A relaxation volume is that by which the free crystal would swell, and a moment is that in the atom's own sphere. A guest's neighbours are the host's atoms up to 0.35 Å beyond its nearest. A lone guest's offset of under 0.1 Å from its site may only be left from a shaken start.", "lab_check": "Pairs of two substitutional guests narrowly missed one of our marks against measurements. For five first-neighbour pairs of In in Cu and Ag, measured by perturbed angular correlation (tabulated by Baumvol et al., Phys. Rev. B 22, 5115), r²SCAN's mean error is 0.032 eV, or 29% of their mean binding, where the mark was 30%. But its mean error in their differences is 78% of the mean difference, where the mark was 70%. The sign is right in those five, and in five of six others of In in Ag (measured by Sternik and Królas). The sixth, In–Mn, attracts in the lab, while r²SCAN finds next to no binding. No other host, and no non-metal guest, was checked.", "known_errors": "The cell's size is probably the largest error. Going from 108 to 256 atoms moved r²SCAN's binding energy of the closest pair by 0.004 eV (2%) for Al–Al in Cu and 0.005 (10%) for Cu–Cu in Al, but by 0.08 (48%) for Ti–O in Al, whose greatest fell by 0.06 (60%). So one of under about 0.1 eV may be the cell's, even where the methods agree. Relaxing at the coarser settings can leave 0.02 eV, which is 20% of a weak binding of 0.1 eV. In five cases, denser meshes moved r²SCAN's by up to 0.024 eV (at most 14% of a case's largest), and the other two methods', with the shared correction, by up to 0.04 (at most 42%). In two, a higher cutoff with harder datasets moved them by up to 0.008 eV (5%). Those tests moved a lone guest's relaxation volume by up to 1.3 Å³ (20%). A harder search with the same potential, from another seed, found no lower pair in 6 of 6 cases. All these tests were in Al or Cu, but for one of the self-consistent mesh in Mo. Halving the smearing moves a binding energy by 0.005 eV on average (5% of a weak one), and by up to 0.025. No second code has repeated these values.", "host's_volume_per_atom_Å³": {"r²SCAN": 11.39, "PBEsol": 11.31, "RPBE": 12.41}, "lone_guests_in_r²SCAN": {"Mo": {"site": "in place of Cu", "neighbours_Å": "12 Cu at 2.57", "off_its_site_Å": 0.0, "Bader_charge": 0.54, "moment_μB": 0.01, "relaxation_volume_Å³": 5.7, "principal_elastic_dipoles_eV": [5.8, 5.8, 5.8]}, "Cl": {"site": "in place of Cu", "other_sites_tried_eV_above_it": {"between the sites": 2.42}, "neighbours_Å": "2 Cu at 2.59, 3 Cu at 2.60, 2 Cu at 2.62, 2 Cu at 2.63, 1 Cu at 2.64, 2 Cu at 2.65", "off_its_site_Å": 0.04, "Bader_charge": -0.61, "relaxation_volume_Å³": 8.8, "principal_elastic_dipoles_eV": [8.9, 9.0, 9.0]}}, "pairs": [{"distance_Å": 2.44, "binding_energy_eV": {"r²SCAN": 0.077, "PBEsol": 0.114, "RPBE": 0.073}, "of_which_the_corrections_eV": {"for_images": 0.019, "to_the_densest_mesh": 0.006}, "r²SCAN": {"their_sites'_distance_Å": 2.53, "shared_neighbours": 4, "change_in_relaxation_volume_Å³": -0.5, "host's_largest_move_Å": 0.17, "Mo": {"neighbours_Å": "2 Cu at 2.57, 4 Cu at 2.59, 1 Cu at 2.60, 2 Cu at 2.63, 2 Cu at 2.64", "off_its_site_Å": 0.04, "Bader_charge": 0.6}, "Cl": {"neighbours_Å": "1 Cu at 2.55, 2 Cu at 2.62, 3 Cu at 2.64, 2 Cu at 2.67, 1 Cu at 2.68, 2 Cu at 2.69", "off_its_site_Å": 0.07, "Bader_charge": -0.63}}}, {"distance_Å": 3.96, "binding_energy_eV": {"r²SCAN": -0.123, "PBEsol": -0.106, "RPBE": -0.083}, "of_which_the_corrections_eV": {"for_images": 0.02, "to_the_densest_mesh": -0.011}, "r²SCAN": {"their_sites'_distance_Å": 3.57, "shared_neighbours": 0, "change_in_relaxation_volume_Å³": 0.8, "host's_largest_move_Å": 0.12, "Mo": {"neighbours_Å": "4 Cu at 2.56, 8 Cu at 2.58", "off_its_site_Å": 0.03, "Bader_charge": 0.52}, "Cl": {"neighbours_Å": "4 Cu at 2.41, 4 Cu at 2.64", "off_its_site_Å": 0.35, "Bader_charge": -0.6}}}, {"distance_Å": 4.56, "binding_energy_eV": {"r²SCAN": 0.103, "PBEsol": 0.106, "RPBE": 0.108}, "of_which_the_corrections_eV": {"for_images": 0.022, "to_the_densest_mesh": 0.001}, "r²SCAN": {"their_sites'_distance_Å": 4.37, "shared_neighbours": 2, "change_in_relaxation_volume_Å³": 0.0, "host's_largest_move_Å": 0.11, "Mo": {"neighbours_Å": "2 Cu at 2.55, 2 Cu at 2.56, 4 Cu at 2.57, 4 Cu at 2.58", "off_its_site_Å": 0.01, "Bader_charge": 0.55}, "Cl": {"neighbours_Å": "2 Cu at 2.49, 2 Cu at 2.54, 1 Cu at 2.57, 2 Cu at 2.63, 1 Cu at 2.67, 2 Cu at 2.71, 2 Cu at 2.73", "off_its_site_Å": 0.18, "Bader_charge": -0.61}}}, {"distance_Å": 4.92, "binding_energy_eV": {"r²SCAN": 0.065, "PBEsol": 0.075, "RPBE": 0.097}, "of_which_the_corrections_eV": {"for_images": 0.025, "to_the_densest_mesh": 0.011}, "r²SCAN": {"their_sites'_distance_Å": 5.05, "shared_neighbours": 1, "change_in_relaxation_volume_Å³": 0.3, "host's_largest_move_Å": 0.11, "Mo": {"neighbours_Å": "1 Cu at 2.51, 1 Cu at 2.56, 6 Cu at 2.57, 4 Cu at 2.58", "off_its_site_Å": 0.02, "Bader_charge": 0.56}, "Cl": {"neighbours_Å": "1 Cu at 2.41, 4 Cu at 2.56, 2 Cu at 2.62, 4 Cu at 2.69, 1 Cu at 2.73", "off_its_site_Å": 0.15, "Bader_charge": -0.6}}}], "greatest_binding_energy_of_these_eV": {"r²SCAN": 0.103, "PBEsol": 0.114, "RPBE": 0.108}, "the_methods'_agreement": {"the_closest_form": "attracts in r²SCAN, PBEsol and RPBE", "each_method's_lowest_form": "attracts in r²SCAN, PBEsol and RPBE", "methods_that_prefer_another_form_than_r²SCAN's_by_over_0.02_eV": "none"}, "pairing_constant": {"about": "The number of pairs over the product of the lone guests' numbers, all three counted per host atom, in a dilute solution at equilibrium. It's summed over the listed forms that bind, each by its number of orientations, and has no vibrational or magnetic entropy, so it's good only to an order of magnitude at best. It's less sure where a lone guest rattles on its site, as F does in Cu, whose 24 orientations could as well count as one. The guests may not move fast enough to reach it.", "log10_at_100_°C": {"r²SCAN": 2.9, "PBEsol": 3.1, "RPBE": 3.0}, "log10_at_400_°C": {"r²SCAN": 2.3, "PBEsol": 2.4, "RPBE": 2.4}}, "atoms_near_r²SCAN's_lowest_pair_Å": "Mo 0.00 0.00 0.00; Cl 1.83 1.83 -3.75; Cu 1.80 3.66 -5.44; Cu 3.66 1.80 -5.44; Cu 1.79 -0.07 -5.43; Cu -0.07 1.79 -5.43; Cu 1.84 -0.05 -1.77; Cu -0.05 1.84 -1.77; Cu 1.82 0.00 1.80; Cu 0.00 1.82 1.80; Cu 3.64 3.64 -3.58; Cu -1.82 0.00 1.81; Cu 0.00 -1.82 1.81; Cu -1.82 -1.82 -0.01; Cu 1.82 1.82 -0.01; Cu -1.82 0.01 -1.82; Cu 0.01 -1.82 -1.82; Cu -1.83 1.82 0.02; Cu 1.82 -1.83 0.02; Cu -0.06 3.65 -3.59; Cu 3.65 -0.06 -3.59; Cu -0.05 -0.05 -3.57; Cu 1.80 3.65 -1.74; Cu 3.65 1.80 -1.74", "run_times": ["a reference's energy against its size, by r²SCAN in VASP (1 atoms): 138 s on 32 vCPUs (AMD EPYC).", "a reference's energy against its size, by PBEsol in VASP (1 atoms): 50 s on 32 vCPUs (AMD EPYC).", "a reference's energy against its size, by RPBE in VASP (1 atoms): 55 s on 32 vCPUs (AMD EPYC).", "a relaxation by r²SCAN at the quick settings, in VASP, 11 runs (108 to 109 atoms): 539 to 4,954 s each on 32 vCPUs (AMD EPYC, Intel Xeon).", "the strained host, for its stiffness, by r²SCAN in VASP, 6 runs (1 atoms): 391 to 592 s each on 32 vCPUs (AMD EPYC).", "tests of the perfect cell for a distortion and a moment, by r²SCAN in VASP (108 atoms): 4,659 s on 32 vCPUs (AMD EPYC).", "a single point by r²SCAN at the final settings, and on a denser mesh with its density held, in VASP, 9 runs (108 to 109 atoms): 1,331 to 13,571 s each on 32 vCPUs (AMD EPYC, Intel Xeon).", "a search with the learned potential PET-MAD, 5 runs: 39 to 217 s each on 8 vCPUs (AMD EPYC, Intel Xeon).", "a single point by PBEsol at the final settings, in VASP, 7 runs (108 atoms): 366 to 2,826 s each on 32 vCPUs (AMD EPYC, Intel Xeon).", "a single point by RPBE at the final settings, in VASP, 7 runs (108 atoms): 449 to 2,454 s each on 32 vCPUs (AMD EPYC, Intel Xeon)."]}